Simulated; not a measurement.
{"film": "amorphous In–Ga oxide (In:Ga = 1:2)", "defect": "an oxygen vacancy", "method": "Plane-wave PAW DFT in VASP 6.6.1, with the potentials In_d, Ga_d_GW, Zn, O and H, at 450 eV, in a periodic amorphous cell of about 72 metal atoms, made self-consistent at the one k-point (¼, ¼, ¼). Each run begins with a rough one in PBEsol, which in a charged cell gives a BRMIX warning, as it starts from neutral atoms. Every run is a single point at a structure that r²SCAN relaxed in our DFT code, in a cell that a learned potential had quenched. A defect's structure is a minimum from a search about one site. It needn't be the lowest there, nor its charge the stable one. The cell has one defect for about 100 O, and a uniform background cancels any charge. Its O are matched to the perfect film's by the least movement, which also names any vacant site, and a distance from the defect is from the nearest of that site and its H. The O K edge is the absorption of X-rays by one O's 1s electron, in the dipole approximation, as the mean of three polarisations. The cell is made self-consistent, without spin, with a whole 1s electron or half of one taken from that O and from the cell, in the meta-GGA r²SCAN or LAK. With that density held, the empty levels are found at four special k-points. A line's energy is its level, plus the cost in total energy of the whole hole in the same functional, plus one constant for each method, which puts crystalline ZnO's highest peak at 537.6 eV, the median of seven published spectra, which span 1.1 eV. Lines are Gaussians, 1 eV wide at half height, and there are no vibrations or excitations of a second electron. Everything is for 528 to 548 eV. The edge is where the cross-section first reaches 0.25 Mb, the mean energy is weighted by it, and a peak is a maximum that stands out by 3% of the highest. An initial-state shift is the depth of r²SCAN's 1s level with no hole, less the mean in the perfect cell. For that, the levels of the half of the atoms that lie furthest from the defect are aligned with the perfect cell's. The O is the hydroxyl's, or at a vacancy the one within 4 Å whose level the vacancy changes most, up or down. It's compared with the O at the same site of the perfect film. A film's spectrum would be the mean over all its O. In, Ga and Zn count as bonded to O within 2.65, 2.35 and 2.5 Å, and to H within 2.45, 2.2 and 2.25, and H to O within 1.3.", "film's_making": "The film is modelled by 8 cubic, periodic and stoichiometric cells of 180 atoms, with no surface and no hydrogen of their own. A learned potential cooled each from a melt, at 10 K/ps from 1,900 to 700 K, at no pressure. r²SCAN relaxed the cells to zero pressure, though a cube keeps a shear stress of about 1 GPa, and aged them: it put a vacancy (neutral, and +2) or a proton at each O, or a hydride beside each metal atom, relaxed, undid that and relaxed again, and kept any form that was over 0.04 eV lower with no O–O or metal–metal bond. A wider search can still find lower ones. A sputtered or ALD film isn't made so, and its structure may differ.", "known_errors": "At three sites in r²SCAN with a whole hole, a 3×3×3 mesh in place of the four k-points changed the cross-section by 1% on average, and moved the edge and peaks by at most 0.1 eV, though a faint peak can come or go. No larger cell was tried, and no second code has repeated a spectrum.", "lab_check": "Six measured peaks of crystalline β-Ga₂O₃, In₂O₃ and Mg(OH)₂ were compared with our nearest ones. On the scale that we had fixed beforehand, from the highest peaks of ZnO and MgO, r²SCAN's with a whole hole were 1.0 eV off on average, or 30% of the peaks' spacing, which misses our bar of 15%. That matched different peaks of MgO, so after seeing the spectra we set the scale here on ZnO alone. On it the miss is 0.5 eV (15%) with a whole hole in either functional, which is no fresh test. Half a hole does as well on the oxides, but gives no separate first peak in the hydroxide. The heights weren't checked, and we found no measured spectrum of a film like these or of a defect.", "series": "O K edges: oxygen vacancies in amorphous In–Ga oxide (In:Ga = 1:2)", "cell": {"name": "cell 1, site 135", "atoms_with_no_defect": "In24 Ga48 O108", "side_Å": 13.02, "film's_density_g/cm³": 5.82}, "charge": "0", "metals_about_the_vacant_site_in_the_perfect_film": "InGa3", "atoms_within_4_Å_of_the_defect_or_described_below,_by_their_numbers_in_this_cell,_xyz_in_Å": "the vacant site: 0.00 0.00 0.00; In 16: -1.57 0.80 0.11; Ga 64: -0.09 -1.40 1.32; Ga 51: 1.65 1.46 0.57; O 123: 0.76 0.71 2.04; Ga 44: 1.34 -0.99 -1.64; O 96: 1.40 -2.03 -0.07; O 158: 2.49 0.34 -0.72; O 156: -0.48 -1.68 -1.99; O 147: -2.82 -1.00 -0.22; O 117: 0.87 0.36 -2.89; O 112: -1.08 2.80 -0.67; Ga 28: -1.88 -2.34 -0.96; O 86: -0.95 -3.04 0.53; O 101: -1.96 1.25 2.43; O 116: 1.60 2.93 -0.52; O 134: 1.18 -2.20 2.43; O 92: -1.33 -1.53 2.85; Ga 53: -0.80 -0.51 -3.48; Ga 41: -0.29 1.75 3.32; O 173: -3.46 1.91 0.01; Ga 25: 0.18 3.53 -1.79", "O": "atom 147", "is": "the most changed O within 4 Å", "neighbours_(and_how_many_O_each_metal_has)": "Ga at 1.80 Å (4 O), Ga at 1.83 Å (4 O), In at 2.22 Å (4 O)", "from_the_defect_Å": 3.0, "in_the_perfect_film": "Ga at 1.82 Å (4 O), Ga at 1.88 Å (4 O), In at 2.12 Å (5 O)", "moved_from_there_Å": 0.16, "initial-state_shift_in_r²SCAN_eV": -0.04, "of_which_the_change_from_the_perfect_film_eV": -0.51, "absorption_in_the_perfect_film": {"cross-section_in_Mb_at_every_0.5_eV_from_528_eV": {"r²SCAN, whole hole": "0.00 0.00 0.00 0.00 0.00 0.00 0.00 0.01 0.05 0.16 0.37 0.78 1.10 1.01 0.77 0.67 0.79 0.91 0.89 0.92 0.95 0.94 0.94 0.83 0.69 0.57 0.49 0.44 0.39 0.34 0.34 0.36 0.33 0.29 0.27 0.27 0.30 0.34 0.36 0.39 0.40", "r²SCAN, half a hole": "0.00 0.00 0.00 0.00 0.00 0.00 0.01 0.03 0.08 0.18 0.36 0.61 0.84 0.91 0.79 0.69 0.78 0.86 0.96 1.05 1.00 1.09 1.20 1.17 1.03 0.88 0.74 0.61 0.49 0.45 0.46 0.45 0.41 0.35 0.32 0.34 0.37 0.40 0.43 0.45 0.42", "LAK, whole hole": "0.00 0.00 0.00 0.00 0.00 0.00 0.00 0.02 0.06 0.16 0.39 0.79 1.08 0.97 0.76 0.70 0.84 0.88 0.83 0.87 0.88 0.85 0.88 0.82 0.68 0.55 0.47 0.43 0.38 0.33 0.34 0.35 0.32 0.29 0.27 0.26 0.29 0.33 0.35 0.38 0.40"}, "peaks_in_eV_(and_Mb)": {"r²SCAN, whole hole": "534.1 (1.11), 537.9 (0.95)", "r²SCAN, half a hole": "534.4 (0.92), 537.5 (1.05), 539.1 (1.21)", "LAK, whole hole": "534.1 (1.08), 536.3 (0.89), 537.7 (0.89)"}, "edge_eV": {"r²SCAN, whole hole": 532.77, "r²SCAN, half a hole": 532.71, "LAK, whole hole": 532.75}, "mean_energy_eV": {"r²SCAN, whole hole": 538.79, "r²SCAN, half a hole": 539.23, "LAK, whole hole": 538.76}}, "absorption_with_the_defect": {"cross-section_in_Mb_at_every_0.5_eV_from_528_eV": {"r²SCAN, whole hole": "0.00 0.00 0.00 0.00 0.00 0.00 0.03 0.09 0.20 0.33 0.46 0.62 0.79 0.83 0.70 0.71 0.91 1.03 1.02 0.89 0.81 0.83 0.77 0.60 0.46 0.47 0.52 0.51 0.47 0.45 0.43 0.38 0.36 0.37 0.37 0.38 0.42 0.43 0.43 0.42 0.38", "r²SCAN, half a hole": "0.00 0.00 0.00 0.00 0.01 0.03 0.08 0.15 0.24 0.31 0.39 0.52 0.70 0.74 0.67 0.72 0.91 1.10 1.07 0.90 0.92 1.06 1.06 0.84 0.71 0.69 0.67 0.62 0.59 0.57 0.51 0.47 0.46 0.44 0.44 0.49 0.52 0.51 0.50 0.47 0.41", "LAK, whole hole": "0.00 0.00 0.00 0.00 0.00 0.00 0.03 0.10 0.22 0.34 0.47 0.62 0.78 0.82 0.71 0.74 0.89 0.98 0.94 0.82 0.75 0.78 0.74 0.59 0.45 0.45 0.50 0.49 0.46 0.45 0.43 0.38 0.37 0.38 0.36 0.37 0.41 0.42 0.42 0.42 0.37"}, "peaks_in_eV_(and_Mb)": {"r²SCAN, whole hole": "534.3 (0.85), 536.7 (1.04), 541.1 (0.53), 546.6 (0.43)", "r²SCAN, half a hole": "534.3 (0.75), 536.7 (1.12), 538.7 (1.10), 546.0 (0.52)", "LAK, whole hole": "534.3 (0.83), 536.6 (0.98), 541.2 (0.51), 547.2 (0.42)"}, "edge_eV": {"r²SCAN, whole hole": 532.2, "r²SCAN, half a hole": 532.05, "LAK, whole hole": 532.12}, "mean_energy_eV": {"r²SCAN, whole hole": 539.02, "r²SCAN, half a hole": 539.36, "LAK, whole hole": 538.99}}, "change_from_the_perfect_film_eV": {"edge": {"r²SCAN, whole hole": -0.56, "r²SCAN, half a hole": -0.66, "LAK, whole hole": -0.63}, "mean energy": {"r²SCAN, whole hole": 0.24, "r²SCAN, half a hole": 0.13, "LAK, whole hole": 0.23}}, "run_times": ["r²SCAN ground state, with core levels and field gradients, in VASP, 2 runs (179 to 180 atoms): 457 to 533 s each on 16 vCPUs (AMD EPYC, Intel Xeon).", "r²SCAN single point with a core hole, and its absorption at that density, in VASP, 2 runs (179 to 180 atoms): 2,623 to 3,095 s each on 16 vCPUs (AMD EPYC).", "r²SCAN single point with half a core hole, and its absorption at that density, in VASP, 2 runs (179 to 180 atoms): 2,193 to 2,929 s each on 16 vCPUs (Intel Xeon).", "LAK single point with a core hole, and its absorption at that density, in VASP, 2 runs (179 to 180 atoms): 2,908 to 3,652 s each on 16 vCPUs (AMD EPYC, Intel Xeon).", "LAK ground state, with core levels and field gradients, in VASP, 2 runs (179 to 180 atoms): 874 to 1,072 s each on 16 vCPUs (Intel Xeon)."]}